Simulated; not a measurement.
{"material": "Co(0001) on SiC(110) (zinc blende structure)", "family": "metal films on ceramics with which they would react", "design": {"metal": "Co(0001)", "substrate": "SiC(110)"}, "interface": "Co(0001) on SiC(110) (zinc blende structure)", "metal_structure": "hcp", "model": "A clean film on a clean face, at 0 K. It is strained to a common cell with at least six of its atoms to a layer, and never to a smaller one or a multiple of that, even where the two lattices match, so it usually meets the face at many different sites. The work of adhesion is the work to part them, or twice the metal's surface energy if that is less. The contact angle follows from it by the Young–Dupré equation.", "method": "r²SCAN+rVV10 with PAW at 450 eV, in the DFT code. The learned potential PET-MAD searched for the face's reconstruction and the film's placing, and DFT relaxed the lowest that it found, with the ceramic's lower half held and the film's outer layers rigid. There is no dipole correction. Each material's crystal and surface energy, and an insulator's band edges, were calculated once beforehand, and aren't among this design's timed runs.", "check_against_measurements": {"summary": "This method failed its check. On 45 pairs that would react, changes in the work of adhesion were 1.3 J/m² from those of liquid drops, mostly read at second hand, where 0.45 was allowed and predicting none gives 0.94. Under half of the large changes had the right sign. The drops' works were divided by 0.78, for temperature. A real drop lies on the products of its reaction, while this film lies on the unreacted crystal. The angle was not scored, and the height and any barrier are unchecked.", "properties": {}}, "warnings": ["A barrier below about 1 eV may be no barrier at all, since r²SCAN's Fermi level stops near its own conduction edge, which lies up to 0.8 eV below HSE06's.", "The pair was screened for reactions by a potential with no spin, which can miss this metal's."], "work_of_adhesion_J_per_m2": 3.57, "work_to_part_J_per_m2": 3.57, "work_to_part_before_sides_relax_J_per_m2": 4.43, "work_to_part_by_PET_MAD_J_per_m2": 3.95, "given_back_as_sides_relax_J_per_m2": {"film": 0.28, "ceramic": 0.58}, "contact_angle_degrees": 66, "metal_surface_energy_J_per_m2": 2.55, "ceramic_surface_energy_mean_of_both_faces_J_per_m2": 3.4, "first_layer_above_highest_ceramic_atom_angstrom": 1.81, "first_layer_to_nearest_ceramic_atom": {"Co–C": {"least_angstrom": 2.08, "mean_angstrom": 2.3, "film_atoms": 10, "film_atoms_near_the_least": 8, "near_means_within_angstrom": 0.35}, "Co–Si": {"least_angstrom": 2.2, "mean_angstrom": 2.58, "film_atoms": 10, "film_atoms_near_the_least": 5, "near_means_within_angstrom": 0.35}}, "in_the_top_angstrom_of_a_cell_of_the_bare_face": "1 C and 1 Si", "area_angstrom2": 53.6, "film_principal_strains": [0.0194, -0.0012], "angle_as_laid_between_film_shortest_in_plane_bond_and_face_shortest_repeat_degrees": 0.0, "k_mesh": [6, 2, 1], "electron_barrier_with_HSE06_edges_eV": 0.47, "ceramic_HSE06_gap_on_its_mesh_eV": 2.22, "barrier_range_over_the_middle_atoms_eV": 0.19, "barrier_definition": "The bulk's HSE06 conduction edge, lined up on the electrostatic potential at the slab's middle atoms, less the slab's r²SCAN+rVV10 Fermi level. The range is the span of those atoms' line-ups. That span is between single sites of a thin, relaxed slab, and isn't the mean's error. In 173 test designs the innermost atoms alone moved the mean by at most about 0.25 eV.", "bulk_HSE06_and_r2SCAN_edges_seconds_on_16_CPUs": 9, "structure_relaxed_by_PET_MAD": {"cell_angstrom": [[0.0, 4.352, 0.0], [-12.308, 0.0, 0.0], [0.0, 0.0, 26.372]], "elements": ["C", "C", "C", "C", "Si", "Si", "Si", "Si", "C", "C", "C", "C", "Si", "Si", "Si", "Si", "C", "C", "C", "C", "Si", "Si", "Si", "Si", "C", "C", "C", "C", "Si", "Si", "Si", "Si", "C", "C", "C", "C", "Si", "Si", "Si", "Si", "C", "C", "C", "C", "Si", "Si", "Si", "Si", "Co", "Co", "Co", "Co", "Co", "Co", "Co", "Co", "Co", "Co", "Co", "Co", "Co", "Co", "Co", "Co", "Co", "Co", "Co", "Co", "Co", "Co", "Co", "Co", "Co", "Co", "Co", "Co", "Co", "Co", "Co", "Co", "Co", "Co", "Co", "Co", "Co", "Co", "Co", "Co"], "positions_angstrom": [[-7.686, 3.303, 5.5], [-4.609, 3.303, 5.5], [-1.532, 3.303, 5.5], [-10.763, 3.303, 5.5], [-9.224, 4.153, 5.724], [-6.147, 4.153, 5.724], [-3.07, 4.153, 5.724], [-12.301, 4.153, 5.724], [-9.228, 1.123, 7.006], [-6.15, 1.123, 7.006], [-3.073, 1.123, 7.006], [-12.304, 1.123, 7.006], [-7.689, 2.186, 6.974], [-4.612, 2.186, 6.974], [-1.535, 2.186, 6.974], [-10.766, 2.186, 6.974], [-7.693, 3.264, 8.569], [-4.616, 3.264, 8.569], [-1.539, 3.264, 8.569], [-10.77, 3.264, 8.569], [-9.231, 0.0, 8.569], [-6.154, 0.0, 8.569], [-3.077, 0.0, 8.569], [0.0, 0.0, 8.569], [-9.226, 1.095, 10.122], [-6.158, 1.095, 10.122], [-3.086, 1.084, 10.097], [0.01, 1.084, 10.097], [-7.692, 2.183, 10.095], [-4.62, 2.177, 10.101], [-1.538, 2.162, 10.091], [-10.764, 2.176, 10.101], [-7.692, 3.305, 11.614], [-4.645, 3.268, 11.645], [-1.538, 3.259, 11.608], [-10.738, 3.268, 11.645], [-9.228, 0.024, 11.686], [-6.154, 0.024, 11.686], [-3.077, -0.032, 11.64], [-12.305, -0.032, 11.64], [-9.182, 1.084, 13.318], [-6.204, 1.085, 13.318], [-3.076, 1.066, 13.105], [-12.311, 1.066, 13.104], [-7.693, 2.305, 13.148], [-4.581, 2.158, 13.163], [-1.538, 2.123, 13.11], [-10.803, 2.158, 13.164], [-2.788, 0.57, 14.951], [-1.54, 2.787, 15.19], [-5.264, 0.427, 14.969], [-3.962, 2.75, 15.18], [-7.695, 0.354, 14.656], [-6.367, 2.576, 14.908], [-10.12, 0.426, 14.972], [-9.023, 2.576, 14.908], [-12.598, 0.571, 14.951], [-11.425, 2.752, 15.18], [-4.007, 1.224, 16.946], [-2.76, 3.488, 17.017], [-6.473, 1.222, 16.92], [-5.26, 3.422, 16.954], [-8.913, 1.222, 16.922], [-7.694, 3.407, 16.842], [-11.38, 1.224, 16.945], [-10.128, 3.422, 16.954], [-1.54, 1.257, 16.952], [-12.628, 3.488, 17.017], [-2.769, 0.522, 18.868], [-1.538, 2.698, 18.868], [-5.231, 0.522, 18.868], [-4.0, 2.698, 18.868], [-7.693, 0.522, 18.868], [-6.462, 2.698, 18.868], [-10.154, 0.522, 18.868], [-8.924, 2.698, 18.868], [-12.616, 0.522, 18.868], [-11.385, 2.698, 18.868], [-4.0, 1.247, 20.872], [-2.769, 3.423, 20.872], [-6.462, 1.247, 20.872], [-5.231, 3.423, 20.872], [-8.924, 1.247, 20.872], [-7.693, 3.423, 20.872], [-11.385, 1.247, 20.872], [-10.154, 3.423, 20.872], [-1.538, 1.247, 20.872], [-12.616, 3.423, 20.872]]}, "structure_relaxed_by_DFT": {"cell_angstrom": [[0.0, 4.352, 0.0], [-12.308, 0.0, 0.0], [0.0, 0.0, 26.372]], "elements": ["C", "C", "C", "C", "Si", "Si", "Si", "Si", "C", "C", "C", "C", "Si", "Si", "Si", "Si", "C", "C", "C", "C", "Si", "Si", "Si", "Si", "C", "C", "C", "C", "Si", "Si", "Si", "Si", "C", "C", "C", "C", "Si", "Si", "Si", "Si", "C", "C", "C", "C", "Si", "Si", "Si", "Si", "Co", "Co", "Co", "Co", "Co", "Co", "Co", "Co", "Co", "Co", "Co", "Co", "Co", "Co", "Co", "Co", "Co", "Co", "Co", "Co", "Co", "Co", "Co", "Co", "Co", "Co", "Co", "Co", "Co", "Co", "Co", "Co", "Co", "Co", "Co", "Co", "Co", "Co", "Co", "Co"], "positions_angstrom": [[-7.686, 3.303, 5.5], [-4.609, 3.303, 5.5], [-1.532, 3.303, 5.5], [-10.763, 3.303, 5.5], [-9.224, 4.153, 5.724], [-6.147, 4.153, 5.724], [-3.07, 4.153, 5.724], [-12.301, 4.153, 5.724], [-9.228, 1.123, 7.006], [-6.15, 1.123, 7.006], [-3.073, 1.123, 7.006], [-12.304, 1.123, 7.006], [-7.689, 2.186, 6.974], [-4.612, 2.186, 6.974], [-1.535, 2.186, 6.974], [-10.766, 2.186, 6.974], [-7.693, 3.264, 8.569], [-4.616, 3.264, 8.569], [-1.539, 3.264, 8.569], [-10.77, 3.264, 8.569], [-9.231, 0.0, 8.569], [-6.154, 0.0, 8.569], [-3.077, 0.0, 8.569], [0.0, 0.0, 8.569], [-9.229, 1.094, 10.1], [-6.155, 1.094, 10.099], [-3.077, 1.097, 10.12], [0.001, 1.097, 10.12], [-7.692, 2.172, 10.077], [-4.614, 2.179, 10.09], [-1.538, 2.193, 10.119], [-10.77, 2.179, 10.091], [-7.691, 3.261, 11.603], [-4.636, 3.282, 11.62], [-1.538, 3.303, 11.669], [-10.748, 3.282, 11.621], [-9.213, -0.007, 11.639], [-6.17, -0.007, 11.638], [-3.095, 0.013, 11.691], [-12.289, 0.013, 11.691], [-9.196, 1.03, 13.183], [-6.184, 1.03, 13.181], [-3.116, 1.123, 13.209], [-12.268, 1.125, 13.209], [-7.689, 2.139, 13.081], [-4.696, 2.141, 13.078], [-1.538, 2.142, 13.149], [-10.688, 2.14, 13.078], [-2.733, 0.093, 14.986], [-1.528, 2.372, 15.338], [-5.196, -0.019, 14.903], [-3.857, 2.21, 15.129], [-7.682, -0.023, 14.816], [-6.368, 2.177, 14.982], [-10.167, -0.019, 14.911], [-9.004, 2.175, 14.98], [-12.63, 0.095, 14.984], [-11.509, 2.214, 15.135], [-4.018, 0.764, 16.989], [-2.808, 2.991, 17.107], [-6.466, 0.745, 16.922], [-5.238, 2.954, 16.965], [-8.898, 0.745, 16.924], [-7.683, 2.935, 16.903], [-11.346, 0.762, 16.99], [-10.126, 2.953, 16.969], [-1.528, 0.748, 17.034], [-12.56, 2.99, 17.11], [-2.758, 0.01, 19.034], [-1.528, 2.186, 19.034], [-5.22, 0.01, 19.034], [-3.989, 2.186, 19.034], [-7.682, 0.01, 19.034], [-6.451, 2.186, 19.034], [-10.143, 0.01, 19.034], [-8.912, 2.186, 19.034], [-12.605, 0.01, 19.034], [-11.374, 2.186, 19.034], [-3.989, 0.735, 21.038], [-2.758, 2.911, 21.038], [-6.451, 0.735, 21.038], [-5.22, 2.911, 21.038], [-8.912, 0.735, 21.038], [-7.682, 2.911, 21.038], [-11.374, 0.735, 21.038], [-10.143, 2.911, 21.038], [-1.528, 0.735, 21.038], [-12.605, 2.911, 21.038]]}, "notes_on_the_results": {"warnings": ["By PET-MAD's energies of known phases, these two would react, by 0.33 eV an atom. This is their contact before any new phase has grown."]}, "run_times": ["search of a film's placings with PET-MAD (88 atoms): 64 s on 16 vCPUs (Intel Xeon).", "r²SCAN+rVV10 relaxation of a slab, 5 runs (40 to 88 atoms): 83 to 971 s each on 16 vCPUs (AMD EPYC, Intel Xeon).", "r²SCAN+rVV10 levels of a slab (88 atoms): 439 s on 16 vCPUs (Intel Xeon)."]}